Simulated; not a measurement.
{"formula": "YMnGe", "space_group": "P4/nmm", "property": "optical response and colour of a metal", "method": {"name": "r²SCAN", "program": "dft", "known_error": "In our tests on 21 metals, its reflectance near 633 nm missed the measured one by 4 percentage points in the median, but by 19 to 28 in copper, TiN and AuAl₂, and in an earlier test by 38 in VN."}, "notes": ["The spectrum is that of independent particles, without local fields or spin–orbit coupling. The free electrons' damping isn't calculated, but taken as 0.1 eV. The transitions between bands are smeared by 0.1 eV, and their lifetimes, which would smooth peaks and dips, are left out.", "A reflectance is a flat surface's at normal incidence, and the colour is that of its mirror reflection in daylight. They and ε are means over polarisations. The film is free-standing and has that mean ε, and the sunlight is AM1.5G. The sphere is far smaller than the wavelength, and a value for a range is a mean over photon energy.", "These are the figures of the magnetic order that is given, and can change much with that order. The plasma energy and colour can be far off if the moments are false.", "The remaining notes are on the crystal's structure and ground state.", "r²SCAN can give a metal moments that are too large, or that the real one lacks, and can choose the wrong order.", "r²SCAN's large moments on Mn made several metals' volumes over 5% too large in our tests."], "caution": "Some of these results are doubtful; see the notes after them.", "values": {"unscreened_plasma_energy_of_free_electrons_eV": null, "polarisation_of_plasmon_and_onset": "none, as they are those of the mean ε", "lowest_plasmon_eV": null, "interband_onset_eV": null, "reflectance_percent": {"450 nm": 45, "550 nm": 47, "633 nm": 53, "650 nm": 52}, "permittivity_at_633_nm": {"ε1": 5.9, "ε2": 23}, "interband_ε2": {"0.5 eV": 21, "0.75 eV": 22, "1 eV": 26, "1.25 eV": 21, "1.5 eV": 16, "2 eV": 22, "3 eV": 12, "5 eV": 9.4}, "colour_CIELAB": {"L*": 75, "a*": 3, "b*": 4, "C*": 5}, "sunlight_absorbed_by_an_opaque_piece_percent": 51, "daylight_through_a_10_nm_film_percent": 26, "width_of_hyperbolic_range_eV": 0.0, "absorption_of_a_small_sphere_in_water_um2_per_um3": {"400 to 700 nm": 14, "700 to 1350 nm": 4.1}, "mean_interband_ε2_from_800_to_2500_nm": 22}, "structure": {"origin_choice": 2, "cell": {"a": 4.075, "c": 7.236}, "sites": [["Y", "2c", 0.25, 0.25, 0.3481], ["Mn", "2a", 0.75, 0.25, 0], ["Ge", "2c", 0.25, 0.25, 0.7725]], "relaxed_in": "r²SCAN", "starting_structure": "a calculated one from the Alexandria database"}, "ground_state": {"method": "r²SCAN", "program": "dft", "energy_above_hull_meV_per_atom": 0, "magnetic_order": "antiferromagnetic"}, "notes_on_the_results": {"notes": ["In this method it is a semimetal, whose few free carriers depend on how the Fermi level is smeared. Their plasma energy comes out about 0.7 eV (0.7 across c and 0.9 along c), which is too rough to count as a value, and the plasmon gets none either.", "Up to 8 eV, the mean ε₂ of the transitions between bands has local peaks of 27 at 1.0 eV, 24 at 1.9 eV and 7.2 at 6.8 eV. It is already over 1 at 0.3 eV, the lowest energy that is looked at, so no onset is given.", "At 633 nm, depending on the polarisation, it reflects 56% across c and 46% along c, a contrast of 9 points by the unrounded values.", "The absorption of a small sphere of it in water has no strong, clear peak between 0.5 and 5 eV, but rises to 43 μm² per μm³ by 5 eV. The sphere's plasmon needs ε₁ near −3.5 and a small ε₂.", "From 3.99 eV to 4.35 eV, ε₁ is negative for one polarisation and positive for another, and that is the widest of several such stretches. But to count as hyperbolic it has to be larger in size than ε₂ in both, and no such range is 0.05 eV wide. Within that stretch it comes nearest at 4.20 eV, where ε is 1.3 + 10i across c and −0.82 + 9.7i along c."]}, "run_times": {"this_property": ["r²SCAN single point with independent-particle optics (6 atoms, 720 k-points, 180-point k-mesh for the optics, 96 bands, k·p interpolation between the k-points, spin-polarised): 52 s on 4 vCPUs (AMD EPYC)."]}}